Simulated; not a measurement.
{"formula": "NiCu2Zn", "space_group": "I-4m2", "property": "electric field gradients and quadrupole couplings", "method": {"name": "r²SCAN", "program": "our DFT code", "known_error": "In our tests on 74 crystals, 83 quadrupole couplings of various elements lay typically 10% from the measured ones, and within 25% four times in five, though small ones can be far off."}, "notes": ["The gradients are for atoms at rest. Vzz is the tensor's principal value of largest size. A coupling is the size of eQVzz/h, for the isotope's tabulated quadrupole moment Q (Stone, IAEA, INDC(NDS)-0833, 2021). A site's number counts its element's sites in the structure's order.", "The gradient at Ni is less sure than the known error says. In our repeats of gradients over 0.3 × 10²¹ V/m² that passed our other checks, our DFT code's and VASP's sizes differed by over a quarter at 17 of 48 sites of Ni and 12 of 44 of Ir, against 4% of all others."], "caution": "Some of these results are doubtful; see the notes after them.", "values": {"sites": {"Ni": {"Vzz_1e21_V_per_m2": 1.17, "asymmetry": 0.0, "isotope": "61Ni", "quadrupole_coupling_size_MHz": 4.58, "highest_NQR_line_MHz": 2.29}, "Cu1": {"Vzz_1e21_V_per_m2": 2.69, "asymmetry": 0.0, "Vzz_axis": "along c", "isotope": "63Cu", "quadrupole_coupling_size_MHz": 14.3, "highest_NQR_line_MHz": 7.15}, "Cu2": {"Vzz_1e21_V_per_m2": -2.02, "asymmetry": 0.0, "Vzz_axis": "along c", "isotope": "63Cu", "quadrupole_coupling_size_MHz": 10.7, "highest_NQR_line_MHz": 5.37}, "Zn": {"Vzz_1e21_V_per_m2": -1.12, "asymmetry": 0.0, "isotope": "67Zn", "quadrupole_coupling_size_MHz": 3.29, "highest_NQR_line_MHz": 0.988}}}, "structure": {"cell": {"a": 3.632, "c": 6.988}, "sites": [["Ni", "2a", 0, 0, 0], ["Cu", "2b", 0, 0, 0.5], ["Cu", "2c", 0, 0.5, 0.25], ["Zn", "2d", 0, 0.5, 0.75]], "relaxed_in": "r²SCAN", "starting_structure": "a calculated one from the Alexandria database"}, "ground_state": {"method": "r²SCAN", "program": "our DFT code", "energy_above_hull_meV_per_atom": 27, "magnetic_order": "none"}, "notes_on_the_results": {"notes": ["By Löwdin's projections, Cu1's d orbitals hold 9.79 electrons, and dxy + dx²−y² − (dxz + dyz)/2 − dz² is 0.00, with z along the axis of Vzz; Cu2's d orbitals hold 9.80 electrons, and dxy + dx²−y² − (dxz + dyz)/2 − dz² is 0.00, with z along the axis of Vzz. These counts move charge from anions to cations, so they compare only between sites with like neighbours, and to about 0.03 electron. A positive imbalance makes Vzz more positive, but uneven p orbitals, which aren't counted, often outweigh it.", "At Ni and Zn, a coarser mesh of k-points may change the gradient by up to a quarter, or by 0.04 × 10²¹ V/m² where it is small.", "The remaining notes are on the crystal's structure and ground state.", "Another structure of this formula, a measured one (COD 2310325) in space group P4/mmm, lies 21 meV per atom below the crystal."]}, "run_times": {"this_property": ["Our DFT code, r²SCAN single point with electric field gradients (4 atoms, 21,296 k-points): 35 s on 16 vCPUs (AMD EPYC).", "Our DFT code, r²SCAN single point with electric field gradients (4 atoms, 8,192 k-points): 55 s on 4 vCPUs (Intel Xeon).", "Our DFT code, r²SCAN single point (4 atoms, 4,800 k-points): 44 s on 4 vCPUs (AMD EPYC).", "Together these used 16 vCPU-minutes."]}}